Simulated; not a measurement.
{"material": "amorphous SiO₂/largely crystalline HfO₂ with an oxide layer of 75% Al and 25% Li", "family": "dipole layers between amorphous silica and largely crystalline hafnia", "design": {"dopant": "Al", "codopant": "Li", "share": 25}, "added_cations_1e14_per_cm2": {"Al": 5.44, "Li": 1.81}, "method": "Learned potentials made this structure. NEP89 quenched the two films, and PET-MAD relaxed them, and then, with every mass set to 25 u, melted the middle of the stack at 5000 K, held it at 3200 K for 4.5 ps, cooled it to 1400 K in 9 ps and then to 100 K, and relaxed it. r²SCAN at 500 eV (PAW, Γ point, dipole correction) then relaxed it for up to 12 steps, towards 0.12 eV/Å. Atoms tagged 0 stayed where the potentials put them, and those tagged 2 moved as one body. The undoped stacks' and crystalline oxides' values were calculated beforehand in the DFT code, with the same PAW files. A threshold shift is the vacuum step of a blank, which is the same stack with a layer of HfO₂, less this stack's.", "check_against_measurements": "This method missed its check: for six elements, differences between mean shifts were 0.32 V off, where 0.25 was allowed and predicting no change gives 0.44. That supports a large change's direction, and not its size. The other quantities are unchecked. Measured with Al alone, in other stacks: +40 mV for each 10¹⁴/cm² (Suarez-Segovia et al., IEEE Electron Device Letters), and +0.12 V for 0.56 nm of its oxide (Zheng et al., IEEE Transactions on Electron Devices, 2022). No measured shift was compared for Li.", "limits": "There is no silicon channel, gate metal or fixed charge, and the layer was put at the interface by hand. The potentials have no explicit long-range electrostatics. PET-MAD's energies favour large dipoles more than r²SCAN's do, so it probably exaggerates differences between layers. The slab's free faces can set its gap. The melt's height is fixed by an assumed volume for each oxide, which the added thickness mostly repeats.", "note": "This is one small glass. Its step scatters from glass to glass by 0.6 to 1.2 V, depending on the layer, so only the mean of many is a prediction. A state's shares are as the DFT code divides it among the atoms, and another division would give other shares.", "zero_of_the_shifts": "The blank only adds HfO₂ to HfO₂, which should shift nothing, yet its vacuum step lies 0.26 ± 0.05 V from that of the stack with no layer, for an unknown cause. So the zero of these shifts is unsure by about that much, and those from the blank were mostly more negative than the measured ones.", "threshold_shift_of_all_cells_V": {"mean": -0.305, "standard_error": 0.081, "cells": 128, "mean_from_the_stack_with_no_layer": -0.041}, "r2SCAN": {"vacuum_step_hafnia_less_silica_eV": -2.097, "slab_gap_eV": 4.057, "highest_filled_state_shares": {"O": 0.96, "Si": 0.02, "Hf": 0.02, "Al": 0.0, "Li": 0.0}, "lowest_empty_state_shares": {"O": 0.4, "Si": 0.0, "Hf": 0.6, "Al": 0.0, "Li": 0.0}, "threshold_shift_V": 0.417, "largest_force_left_eV_per_angstrom": 0.048, "dopants": {"Al": {"effective_coordination_number": 4.03, "oxygen_bond_angstrom": 1.786, "share_of_its_oxygens_on_Si": 0.5, "share_of_its_oxygens_on_Hf": 0.5}, "Li": {"effective_coordination_number": 2.81, "oxygen_bond_angstrom": 2.06, "share_of_its_oxygens_on_Si": 0.8, "share_of_its_oxygens_on_Hf": 0.2}}, "Si_O_Si_bridges": 36, "oxygens_on_one_Si": 23, "O_O_bonds": 0}, "structure_from_the_learned_potentials": {"cell_angstrom": [10.5, 10.5, 28.0], "elements": "O O Si O O Si O Si Si O O O Si O O O O O O O O O O Si O O O O O Si Si O Si Si O O O O Si O O O O Si Si O Si Si Si O O Si Si O Si O O O Si O O O Si O Si O O Si O O O Si O O Hf O O O Hf O Hf O O O O O O Hf O O Hf O O O O O Hf O Hf O Hf O Hf O Hf Hf O Hf Hf Hf O Hf O O Hf O O Hf O Hf O Hf O O O O O O O O Hf Hf O Hf O O O O Hf O Hf O O O O O Al O Al Li O O O Li O O Al Al Al O O Al", "tags": "101110010000011110111100011001100101111000100010100000101101001000011010121221211211122112111121122211222212222121212122112212211112111222211212111111111111111111", "positions_angstrom": [[6.812, 7.679, 11.366], [4.267, 9.809, 8.659], [2.984, 1.341, 11.618], [0.772, 4.49, 11.584], [4.342, 0.669, 12.051], [1.011, 0.326, 6.612], [6.202, 9.382, 6.738], [0.653, 0.3, 13.546], [4.406, 6.244, 7.08], [1.91, 1.123, 5.51], [3.037, 5.492, 7.471], [6.726, 3.792, 5.051], [10.164, 8.204, 6.499], [1.151, 6.462, 9.801], [9.47, 5.846, 12.939], [0.48, 8.383, 12.004], [8.804, 3.929, 11.164], [7.624, 4.59, 7.469], [2.278, 9.102, 10.159], [0.988, 9.444, 14.357], [1.708, 0.263, 12.178], [2.792, 1.158, 10.007], [8.337, 10.475, 7.729], [10.288, 6.881, 9.04], [7.386, 8.302, 8.777], [1.909, 4.019, 9.226], [8.377, 9.708, 10.788], [5.408, 3.419, 7.332], [9.9, 5.67, 8.034], [1.906, 8.974, 11.709], [6.93, 8.258, 12.93], [10.489, 1.35, 7.317], [3.357, 1.663, 6.037], [1.746, 5.097, 10.445], [8.288, 2.269, 6.397], [1.517, 7.054, 14.249], [3.131, 5.39, 11.247], [9.977, 4.286, 16.559], [7.966, 8.251, 10.291], [9.252, 4.658, 5.547], [2.946, 2.609, 7.318], [0.332, 9.541, 5.886], [6.124, 7.257, 13.88], [2.288, 4.052, 7.646], [7.985, 3.82, 6.078], [8.599, 2.178, 9.033], [7.905, 2.845, 10.364], [4.647, 9.438, 7.118], [2.801, 10.261, 9.173], [0.233, 6.815, 5.864], [1.908, 10.267, 7.836], [6.268, 4.406, 8.322], [8.918, 1.454, 7.635], [4.84, 5.424, 5.714], [5.577, 2.48, 15.647], [10.433, 8.205, 8.113], [3.111, 8.5, 12.639], [6.599, 3.742, 9.77], [7.622, 9.087, 7.392], [9.147, 7.138, 10.159], [4.16, 0.255, 6.264], [5.475, 5.844, 8.289], [9.84, 4.396, 12.354], [4.175, 7.852, 6.87], [10.364, 5.351, 6.502], [8.543, 8.26, 6.339], [1.026, 4.237, 6.645], [9.512, 4.332, 18.084], [8.453, 8.532, 13.287], [4.233, 2.712, 5.12], [7.466, 1.77, 11.508], [5.255, 3.833, 5.736], [8.656, 3.078, 18.551], [6.704, 0.778, 22.889], [6.798, 2.38, 18.777], [6.708, 4.277, 22.899], [1.453, 0.776, 22.89], [7.799, 8.085, 18.223], [2.749, 9.518, 22.521], [10.347, 9.545, 17.633], [6.638, 6.142, 18.656], [9.474, 2.526, 21.13], [5.541, 0.84, 19.37], [0.321, 4.37, 19.128], [5.814, 1.694, 14.237], [9.146, 7.778, 22.942], [6.752, 6.024, 20.937], [5.165, 5.711, 14.699], [5.992, 4.287, 19.148], [6.749, 9.528, 20.932], [1.98, 5.901, 18.901], [0.318, 0.947, 19.233], [2.932, 7.753, 18.868], [5.506, 7.753, 19.277], [6.754, 2.534, 20.935], [4.036, 2.152, 16.052], [10.397, 2.699, 15.444], [1.501, 6.022, 20.937], [2.751, 2.522, 22.523], [6.705, 7.779, 22.891], [6.557, 9.64, 18.792], [5.526, 6.368, 16.98], [8.001, 9.524, 22.516], [4.221, 9.52, 21.13], [0.087, 0.776, 21.416], [8.002, 2.524, 22.52], [8.01, 0.512, 18.675], [8.002, 6.025, 22.522], [2.75, 6.02, 22.525], [0.086, 7.775, 21.416], [3.894, 7.772, 22.948], [2.702, 0.77, 16.15], [3.899, 4.27, 22.949], [9.913, 3.384, 13.616], [5.335, 7.772, 21.42], [0.403, 7.574, 19.189], [4.224, 6.022, 21.137], [9.575, 7.626, 17.541], [1.453, 7.772, 22.892], [0.09, 4.275, 21.42], [1.714, 6.005, 16.973], [1.603, 9.443, 18.696], [9.146, 0.772, 22.941], [9.473, 9.526, 21.124], [9.651, 0.568, 13.084], [3.894, 0.767, 22.943], [1.504, 2.532, 20.936], [2.509, 9.246, 16.824], [8.658, 5.728, 18.242], [2.758, 0.712, 18.365], [4.231, 7.992, 17.292], [5.34, 4.274, 21.424], [3.709, 7.282, 15.374], [1.903, 2.483, 18.824], [2.941, 4.178, 18.973], [4.226, 2.524, 21.136], [1.5, 9.523, 20.934], [9.149, 4.273, 22.943], [5.335, 0.772, 21.418], [6.465, 2.042, 16.896], [10.124, 7.53, 13.706], [1.457, 4.274, 22.898], [1.416, 2.371, 16.894], [9.474, 6.025, 21.133], [6.489, 9.871, 12.986], [3.724, 10.131, 14.666], [2.292, 6.061, 15.366], [5.913, 4.05, 15.402], [2.656, 8.573, 14.364], [5.12, 6.112, 11.349], [5.161, 4.776, 12.85], [9.598, 7.386, 15.67], [9.398, 1.353, 16.335], [6.233, 2.998, 12.839], [5.38, 9.516, 17.208], [2.861, 2.792, 12.245], [5.025, 0.245, 13.574], [8.143, 0.215, 12.185], [9.572, 0.662, 17.925], [3.183, 4.882, 14.42], [1.334, 1.412, 14.556], [3.431, 4.374, 12.681]]}, "structure_after_r2SCAN": {"cell_angstrom": [10.5, 10.5, 28.0], "elements": "O O Si O O Si O Si Si O O O Si O O O O O O O O O O Si O O O O O Si Si O Si Si O O O O Si O O O O Si Si O Si Si Si O O Si Si O Si O O O Si O O O Si O Si O O Si O O O Si O O Hf O O O Hf O Hf O O O O O O Hf O O Hf O O O O O Hf O Hf O Hf O Hf O Hf Hf O Hf Hf Hf O Hf O O Hf O O Hf O Hf O Hf O O O O O O O O Hf Hf O Hf O O O O Hf O Hf O O O O O Al O Al Li O O O Li O O Al Al Al O O Al", "tags": "101110010000011110111100011001100101111000100010100000101101001000011010121221211211122112111121122211222212222121212122112212211112111222211212111111111111111111", "positions_angstrom": [[6.824, 7.652, 11.334], [4.267, 9.809, 8.659], [2.976, 1.293, 11.538], [0.788, 4.498, 11.569], [4.325, 0.567, 11.909], [1.011, 0.326, 6.612], [6.202, 9.382, 6.738], [0.651, 0.235, 13.438], [4.406, 6.244, 7.08], [1.91, 1.123, 5.51], [3.037, 5.492, 7.471], [6.726, 3.792, 5.051], [10.164, 8.204, 6.499], [1.16, 6.464, 9.792], [9.408, 5.811, 12.858], [0.459, 8.363, 11.916], [8.813, 3.92, 11.084], [7.624, 4.59, 7.469], [2.275, 9.062, 10.087], [1.002, 9.4, 14.277], [1.706, 0.2, 12.089], [2.742, 1.16, 9.94], [8.337, 10.475, 7.729], [10.288, 6.881, 9.04], [7.386, 8.302, 8.777], [1.892, 4.002, 9.216], [8.39, 9.694, 10.762], [5.408, 3.419, 7.332], [9.9, 5.67, 8.034], [1.899, 8.923, 11.623], [6.948, 8.24, 12.887], [10.489, 1.35, 7.317], [3.357, 1.663, 6.037], [1.755, 5.091, 10.416], [8.288, 2.269, 6.397], [1.51, 6.986, 14.117], [3.17, 5.348, 11.17], [9.967, 4.191, 16.379], [7.976, 8.239, 10.273], [9.252, 4.658, 5.547], [2.946, 2.609, 7.318], [0.332, 9.541, 5.886], [6.143, 7.245, 13.84], [2.288, 4.052, 7.646], [7.985, 3.82, 6.078], [8.599, 2.178, 9.033], [7.887, 2.835, 10.336], [4.647, 9.438, 7.118], [2.8, 10.248, 9.148], [0.233, 6.815, 5.864], [1.908, 10.267, 7.836], [6.268, 4.406, 8.322], [8.918, 1.454, 7.635], [4.84, 5.424, 5.714], [5.564, 2.416, 15.489], [10.433, 8.205, 8.113], [3.098, 8.425, 12.543], [6.58, 3.732, 9.766], [7.622, 9.087, 7.392], [9.143, 7.115, 10.154], [4.16, 0.255, 6.264], [5.475, 5.844, 8.289], [9.829, 4.376, 12.275], [4.175, 7.852, 6.87], [10.364, 5.351, 6.502], [8.543, 8.26, 6.339], [1.026, 4.237, 6.645], [9.506, 4.216, 17.9], [8.463, 8.54, 13.261], [4.233, 2.712, 5.12], [7.454, 1.765, 11.486], [5.255, 3.833, 5.736], [8.662, 2.958, 18.368], [6.699, 0.66, 22.686], [6.799, 2.267, 18.58], [6.702, 4.159, 22.696], [1.448, 0.658, 22.686], [7.767, 7.961, 18.026], [2.743, 9.4, 22.317], [10.338, 9.423, 17.467], [6.638, 6.029, 18.467], [9.469, 2.408, 20.926], [5.534, 0.727, 19.169], [0.318, 4.26, 18.936], [5.786, 1.656, 14.07], [9.14, 7.66, 22.738], [6.747, 5.906, 20.734], [5.202, 5.65, 14.581], [5.99, 4.17, 18.953], [6.744, 9.409, 20.728], [1.987, 5.784, 18.713], [0.311, 0.837, 19.04], [2.927, 7.642, 18.697], [5.49, 7.642, 19.078], [6.748, 2.416, 20.732], [4.024, 2.09, 15.909], [10.376, 2.588, 15.289], [1.496, 5.904, 20.734], [2.746, 2.403, 22.32], [6.7, 7.661, 22.687], [6.556, 9.531, 18.592], [5.519, 6.253, 16.806], [7.995, 9.406, 22.312], [4.216, 9.402, 20.926], [0.082, 0.657, 21.212], [7.996, 2.406, 22.316], [8.011, 0.394, 18.496], [7.996, 5.906, 22.319], [2.744, 5.901, 22.321], [0.081, 7.656, 21.213], [3.889, 7.654, 22.744], [2.705, 0.691, 15.983], [3.894, 4.152, 22.746], [9.881, 3.339, 13.506], [5.33, 7.654, 21.216], [0.4, 7.448, 19.003], [4.218, 5.904, 20.933], [9.551, 7.514, 17.392], [1.447, 7.653, 22.689], [0.084, 4.157, 21.216], [1.741, 5.889, 16.795], [1.601, 9.322, 18.499], [9.14, 0.654, 22.737], [9.467, 9.408, 20.921], [9.648, 0.542, 13.023], [3.888, 0.648, 22.739], [1.498, 2.413, 20.733], [2.514, 9.136, 16.641], [8.647, 5.606, 18.075], [2.752, 0.6, 18.188], [4.235, 7.887, 17.128], [5.335, 4.156, 21.22], [3.71, 7.198, 15.218], [1.905, 2.376, 18.638], [2.948, 4.066, 18.799], [4.22, 2.406, 20.933], [1.494, 9.404, 20.73], [9.144, 4.155, 22.74], [5.33, 0.654, 21.214], [6.47, 1.924, 16.705], [10.115, 7.472, 13.589], [1.451, 4.156, 22.694], [1.402, 2.287, 16.729], [9.468, 5.906, 20.93], [6.495, 9.845, 12.902], [3.736, 10.068, 14.529], [2.305, 5.966, 15.188], [5.941, 3.974, 15.268], [2.656, 8.501, 14.264], [5.157, 6.083, 11.233], [5.234, 4.738, 12.727], [9.599, 7.272, 15.535], [9.393, 1.214, 16.152], [6.295, 2.97, 12.739], [5.377, 9.405, 17.014], [2.892, 2.733, 12.186], [5.016, 0.196, 13.434], [8.128, 0.201, 12.14], [9.568, 0.539, 17.74], [3.235, 4.8, 14.286], [1.355, 1.365, 14.406], [3.51, 4.308, 12.564]]}, "run_times": ["melt and quench of 2 cells with the learned potential PET-MAD, 64 runs (162 atoms): 2,732 to 5,122 s each on 4 vCPUs (AMD EPYC, Intel Xeon).", "r²SCAN relaxation, 128 runs (162 atoms): 128 to 1,038 s each on 16 vCPUs (AMD EPYC, Intel Xeon).", "HSE06 single point, 4 runs (162 atoms): 562 to 957 s each on 16 vCPUs (AMD EPYC, Intel Xeon)."]}